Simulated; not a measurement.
{"fragment": "Ti(CH2)Cl3", "formula": "TiCH2Cl3", "face": "γ-TiAl(110)", "about": "Part of a network of reactions for the thermal atomic layer deposition of TiAl on itself. The slab was cut from the crystal at rev-vdW-DF2's lattice (a = 2.808, c = 4.064 Å), and is 8.4 Å thick, with its lowest 57% of atoms held and Al outermost. Its indices are those of the usual four-atom cell, whose a is √2 times that one. In rev-vdW-DF2 it had the lowest surface energy, by only 1 to 3%, of 8 endings of 5 low-index faces that aren't polar, each in its smallest cell, at chemical potentials midway between those of the film's equilibria with its two neighbouring solids. In rev-vdW-DF2's tests of this slab with Cl, CO and an adatom, a finer k-mesh than the energies' moved an energy of adsorption by up to 0.02 eV (1.3%), a wider cell (where the site was the same) by 0.02 eV (1.4%), and more held layers by 0.09 eV (6.0%), where the percentages are of those energies' mean size. The film is taken to be this form of the crystal, though it may grow in another, or be amorphous. The clean slab has no moment in rev-vdW-DF2, but r²SCAN+rVV10 has a magnetic state that is 5 meV an atom lower, which isn't used.", "method": "Plane-wave PAW DFT. rev-vdW-DF2 made the structures and vibrations, from starts that learned potentials proposed, and r²SCAN+rVV10, optB88-vdW and RPBE are single points on those structures. optB88-vdW is close kin to rev-vdW-DF2, so their agreement shows little, and RPBE has no dispersion, so it binds large fragments too weakly. A star marks what is adsorbed. Each fragment is alone in its cell on a clean face, where a film that grows is crowded and rough. Energies are electronic, with no zero-point energy unless they say so. The slab is Al48Ti36, with its lowest 48 atoms held, in a cell of 1.37 nm² by 25 Å, with a dipole correction. Its k-mesh is 2×2 shifted for structures and 3×3 for energies, which are extrapolated from a Gaussian smearing of 0.2 eV. Each energy had a search for lower electronic states. rev-vdW-DF2's also tested for a magnet, and the other methods have spin only where it found one. Free molecules and solids were relaxed in rev-vdW-DF2 too, in cells and meshes of their own, and each method has one cutoff for them and the slab. Atoms count as bonded within 1.22 times the sum of their covalent radii plus 0.1 Å, and hollows of different stacking aren't told apart. Wavenumbers are with the slab held still, so by the reduced mass the stretch of a bond to one of its atoms is too low, by up to about half where that atom is much the lighter.", "search": "The learned potential PET-MAD relaxed 112 starts, which were made by docking it at random sites. It then tried 96 changes to the lowest. Another learned potential relaxed 144 more starts. DFT relaxed 5 of the proposed structures.", "known_errors": ["Against 9 binding energies of H, O and small molecules on Ru, Rh and Ir, derived from measurements, the mean absolute error was 0.33 eV (29% of the mean size) in rev-vdW-DF2, 0.49 (43%) in r²SCAN+rVV10, 0.33 (29%) in optB88-vdW and 0.29 (25%) in RPBE. In rev-vdW-DF2, all of them were too strong. RPBE's error is mostly that of NH₃ and two alkanes, which it binds too weakly or not at all. In rev-vdW-DF2, 7 differences between them of over 0.2 eV (0.61 on average) were 25% off, and 100% had the right sign. So rev-vdW-DF2 missed our pass mark (0.2 eV and 25%, with differences under 50% off and 85% right in sign). Trends between faces are barely tested. No measured case had a halogen, a precursor or a large ligand, or was on Mo or a compound.", "In all 26 whole reactions that were checked against tabulated enthalpies (of metal halides, carbonyls and RuO₄), all four methods put the way from the gaseous precursor to the film too far uphill, by a mean 1.6 to 1.9 eV a molecule (47% to 57% of the mean size). Their spread doesn't show this error, and how it's shared among the steps is unknown.", "A random 75 early fragments were searched again, about three times as hard and from another seed. In rev-vdW-DF2 that found a state over 0.1 eV lower (3% of a mean formation energy) in 6 of them, by at most 0.8 eV. The larger ones among them had had about 50 to 65 starts on PET-MAD, where later ones have 112."], "first_starts_that_became_something_else_on_PET-MAD": {"Ti(CH2)Cl2* + Cl*": 3, "TiH(CH)Cl3*": 1}, "formation_energy_eV": {"reaction": "Ti(solid) + CH4(g) + 3 HCl(g) → Ti(CH2)Cl3* + 2.5 H2(g)", "rev-vdW-DF2": -4.68, "r²SCAN+rVV10": -4.97, "optB88-vdW": -4.92, "RPBE": -3.25, "range": "1.72 eV, 39% of their mean size (0.29 eV without RPBE)", "signs": "agree"}, "in_rev-vdW-DF2": {"bonded": "Ti to 4 Al and 1 Ti; C to 2 Al and 1 Ti; Cl to 1 Al (×3)", "bonds_to_the_slab_Å": {"Ti1–Ti(s)": [2.7], "Ti1–Al(s)": [2.77, 2.82, 3.01, 3.04], "C2–Al(s)": [1.99, 2.16], "C2–Ti(s)": [2.63], "Cl5–Al(s)": [2.38], "Cl6–Al(s)": [2.3], "Cl7–Al(s)": [2.4]}, "own_bonds_Å": {"Ti1–C2": 2.38, "C2–H3": 1.13, "C2–H4": 1.11, "Ti1–Cl5": 2.45, "Ti1–Cl6": 2.58, "Ti1–Cl7": 2.43}, "bader_charge_e": -2.61, "bader_charges_e": {"Ti1": 1.18, "C2": -1.51, "H3": -0.01, "H4": 0.05, "Cl5": -0.76, "Cl6": -0.79, "Cl7": -0.76}, "work_function_eV": {"clean": 4.29, "with_it": 4.6}, "d_band_centre_of_the_bonded_atoms_when_clean_eV": 1.13, "largest_move_of_a_slab_atom_Å": 0.24, "poses_and_their_eV_above_it_on_the_structures_mesh": [["Ti to 4 Al and 1 Ti; C to 2 Al and 1 Ti; Cl to 1 Al (×3)", 0.0], ["Ti to 3 Al and 1 Ti; C to 1 Al and 2 Ti; H to 1 Ti; Cl to 1 Al (×3)", 0.09], ["Ti to 4 Al and 1 Ti; C to 1 Al; Cl to 1 Al (×3)", 0.21], ["Ti to 4 Al and 1 Ti; C to 2 Al; Cl to 1 Al (×2); Cl to 2 Al and 1 Ti", 0.41]], "structure_Å": "Ti1 0.00 0.00 1.41; C2 -1.12 2.08 1.12; H3 -0.02 2.33 1.04; H4 -1.43 2.46 2.11; Cl5 1.85 1.28 2.40; Cl6 1.43 -1.89 2.40; Cl7 -1.82 -1.25 2.41; Ti(s) 0.16 -0.42 -1.25; Al(s) 2.28 0.99 0.08; Al(s) -2.17 0.88 -0.06; Al(s) -2.00 -1.82 0.09; Al(s) 2.08 -1.86 0.19; Ti(s) 0.12 2.33 -1.19; Al(s) -2.05 3.69 0.03"}, "run_times": ["a search for a fragment's poses with the learned potential PET-MAD (91 atoms): 595 s on 16 vCPUs (AMD EPYC).", "relaxations with a learned potential, and not DFT (91 atoms): 20 s on one shared H100.", "rev-vdW-DF2 relaxation of a slab, 6 runs (84 to 91 atoms): 24 to 625 s each on 16 vCPUs (AMD EPYC, Intel Xeon).", "rev-vdW-DF2 single point on a slab, with a search for lower electronic states, 4 runs (84 to 91 atoms): 22 to 345 s each on 16 vCPUs (AMD EPYC).", "r²SCAN+rVV10 single point on a slab, with a search for lower electronic states, 2 runs (84 to 91 atoms): 85 to 192 s each on 16 vCPUs (AMD EPYC).", "optB88-vdW single point on a slab, with a search for lower electronic states, 2 runs (84 to 91 atoms): 35 to 117 s each on 16 vCPUs (AMD EPYC, Intel Xeon).", "RPBE single point on a slab, with a search for lower electronic states, 2 runs (84 to 91 atoms): 26 to 41 s each on 16 vCPUs (AMD EPYC).", "rev-vdW-DF2 force constants of an adsorbate by finite differences in the DFT code, 2 runs (91 atoms): 417 to 463 s each on 16 vCPUs (AMD EPYC, Intel Xeon)."]}